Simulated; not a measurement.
{"material": "amorphous Sb₃₆Te₃₄Se₃₀", "nominal_atomic_percent": {"Sb": 36.0, "Se": 30.0, "Te": 34.0}, "how_its_cells_were_made": "A learned potential (a NEP) cooled 6 melts of about 100 atoms (starting temperature 1200 K) at 0.7 to 2.1 K/ps, under 0.3 GPa, and another, PET-MAD, annealed them. VASP, in r²SCAN+rVV10 without spin, then relaxed each glass's atoms and volume at 0 K. The melts were cooled under a load, which was chosen to bring six trial glasses near their measured densities. So fast a quench leaves more disorder than a real glass has, and the composition may really crystallise or unmix.", "cell": "Number 6 of 6. One cell's values scatter about the glass's.", "atoms_in_the_cell": {"Sb": 36, "Se": 30, "Te": 34}, "structure": {"method": "A learned potential's quench, last relaxed in r²SCAN+rVV10 by our DFT code.", "cubic_cell_side_angstrom": 14.879, "positions_angstrom": {"Sb": [[0.92, 13.48, 6.88], [9.02, 9.13, 13.1], [11.82, 7.32, 10.96], [12.39, 13.75, 9.49], [12.06, 13.57, 5.26], [7.24, 2.01, 0.14], [3.29, 2.88, 0.55], [5.65, 4.05, 12.25], [5.07, 13.35, 1.34], [0.67, 5.65, 0.89], [0.13, 4.6, 5.37], [4.55, 8.85, 7.29], [12.65, 10.56, 12.4], [0.23, 4.5, 9.21], [11.51, 6.15, 7.42], [5.22, 11.95, 9.52], [7.39, 3.57, 3.54], [14.09, 2.3, 2.12], [9.59, 0.08, 2.4], [11.09, 4.68, 3.74], [4.32, 7.87, 10.86], [4.21, 4.94, 8.08], [6.26, 13.33, 12.83], [1.18, 0.84, 12.3], [3.09, 0.69, 3.84], [14.66, 11.49, 1.23], [5.85, 9.56, 0.19], [8.24, 14.57, 6.76], [2.88, 0.15, 8.46], [8.53, 5.78, 14.44], [7.78, 3.19, 8.47], [7.73, 6.59, 5.83], [12.39, 9.96, 7.94], [11.11, 8.8, 4.27], [3.1, 10.3, 3.09], [0.69, 8.26, 5.85]], "Se": [[6.14, 1.44, 2.88], [3.02, 6.73, 6.47], [12.71, 6.6, 4.49], [6.79, 1.86, 6.43], [1.04, 3.51, 14.24], [10.03, 8.68, 6.62], [11.13, 7.41, 13.45], [2.86, 9.37, 9.4], [2.44, 0.51, 1.31], [12.35, 10.3, 1.53], [9.56, 2.52, 1.31], [12.97, 3.89, 7.77], [7.44, 7.01, 12.43], [5.97, 6.94, 8.78], [4.64, 13.36, 7.4], [6.51, 10.73, 12.65], [13.31, 2.75, 4.59], [0.83, 14.39, 4.42], [8.2, 3.46, 12.86], [6.88, 11.46, 1.63], [7.09, 13.6, 10.4], [2.39, 10.23, 5.96], [4.31, 13.24, 3.83], [6.77, 10.4, 8.25], [0.57, 1.9, 10.02], [0.04, 11.37, 13.5], [5.77, 4.98, 5.06], [9.85, 4.48, 6.25], [8.37, 8.54, 0.69], [4.46, 1.91, 13.27]], "Te": [[4.73, 7.93, 2.85], [12.71, 4.53, 1.02], [14.54, 7.86, 8.49], [2.3, 8.35, 13.21], [1.98, 4.41, 3.2], [9.82, 9.7, 10.04], [10.27, 0.96, 5.18], [14.23, 11.57, 9.59], [5.51, 2.39, 9.96], [2.32, 13.54, 10.87], [10.0, 11.95, 3.7], [1.89, 3.07, 6.96], [10.35, 12.12, 11.33], [7.52, 12.84, 4.61], [9.01, 6.74, 3.28], [10.96, 11.4, 14.53], [13.55, 4.99, 11.81], [6.29, 4.92, 1.16], [11.94, 1.69, 13.12], [3.58, 6.52, 14.85], [3.27, 11.44, 0.25], [9.71, 6.02, 9.7], [2.96, 5.38, 10.67], [10.69, 12.43, 7.52], [13.66, 0.37, 7.33], [12.41, 14.84, 1.85], [11.85, 2.55, 10.5], [13.55, 14.35, 12.82], [13.53, 10.41, 5.3], [8.57, 14.43, 14.02], [0.74, 8.99, 2.24], [9.46, 1.24, 9.68], [14.57, 7.4, 13.11], [6.35, 9.07, 4.84]]}}, "density": {"method": "The volume that VASP's r²SCAN+rVV10 gave after the learned potential's quench.", "known_error": "It was about 4% under the measured density in 32 chalcogenide glasses and films.", "g_per_cm3": 5.59}, "thermal_conductivity": {"method": "Calculated by the harmonic theory of Allen and Feldman, in r²SCAN+rVV10 without spin, by our plane-wave PAW DFT code. That relaxed the cell's atoms again at its volume, to 0.003 eV/Å, and found its force constants by perturbation theory, at 300 eV and Γ. They were interpolated to 4×4×4 wavevectors. The long-ranged forces of the Born charges are left out in this cell, where the filled and empty levels at that k-point, which may be a defect's, lie within 0.5 eV, and the levels there are smeared by 0.05 eV. A mode's diffusivity sums its couplings to the others by the heat flux, and we gave that sum's delta function a Gaussian's standard deviation of 0.29 meV, which is four spacings of the lower half of the modes. The modes have Bose–Einstein statistics, and the structure is frozen at every temperature. Anharmonicity, the long free paths of sound waves, any electrons' heat and a film's interfaces are left out.", "known_error": "It usually reads low, and it failed its check on changes. For about 35 chalcogenide glasses and films at room temperature, it gave a median of about 0.75 of the measured value, and 0.6 to 1.15 for eight in ten. Most bulk selenides read about 0.7, as did Ge₂Sb₂Te₅, the best-measured film, while one laboratory's films and two Te-rich glasses mostly read high. It followed the changes among bulk Ge–Ga–Se glasses, but among like tellurides it did worse than assuming none. Other temperatures are unchecked, and many such glasses soften or crystallise below 600 K.", "at_300_k_w_per_m_k": 0.156, "along_x_y_and_z_at_300_k_w_per_m_k": [0.158, 0.147, 0.162], "by_temperature_w_per_m_k": {"100 K": 0.145, "150 K": 0.151, "200 K": 0.154, "250 K": 0.155, "300 K": 0.156, "400 K": 0.156, "500 K": 0.157, "600 K": 0.157}}, "notes_on_the_results": {"remarks": ["2 of the 6 melts showed Bragg peaks at first, and ended amorphous only when cooled again, faster."]}, "run_times": ["r²SCAN+rVV10 relaxation, perturbation theory and Allen–Feldman sums in our DFT code (100 atoms): 2,985 s on 16 vCPUs (AMD EPYC)."]}